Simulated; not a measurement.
{"formula": "TlGeVBr6", "space_group": "P312", "property": "relaxed structure and formation energy", "method": {"name": "r²SCAN+U+rVV10 (U = 1 eV on V)", "program": "our DFT code", "known_error": "On oxides and halides with a U in our tests, it missed measured formation enthalpies by 0.03 eV per atom and volumes by 2% on average. Its competing phases and elements may have used any of our builds. Put on one zero, their energies agreed within 0.13 meV per atom in nine of ten, but about one magnetic run in fifty ended in another state."}, "notes": ["A learned potential took the relaxation's first steps, and DFT finished it. No distortion of lower symmetry was looked for, except any that an order of spins or orbitals brings, so the crystal may be unstable against one.", "The values with spin–orbit coupling rest on a further run, with no atom moved and the spins started along c. All the others leave it out. In our tests on six compounds, our DFT code and VASP differed by 0.01 eV per atom on average in the coupling's effect on the formation energy.", "The hull is built from a list of measured and predicted phases of these elements, in the same method. Most of those were relaxed by a learned potential and then loosely by DFT, which in a few left the potential's cell as it was.", "The energies of the metals with a U, and of O₂, F₂ and Cl₂, each have a shift that is fitted to measured formation enthalpies.", "Our list of phases has no other structure of this formula, so none was compared.", "In our tests on five chlorides and bromides, the gap in r²SCAN with a U was up to 1.5 eV too narrow.", "r²SCAN+U+rVV10 can choose the wrong magnetic order, or give one to a crystal that really has none."], "caution": "Some of these results are doubtful; see the notes after them.", "structure": {"cell": {"a": 6.924, "c": 6.97}, "sites": [["Tl", "1a", 0, 0, 0], ["Ge", "1d", "1/3", "2/3", 0.5], ["V", "1f", "2/3", "1/3", 0.5], ["Br", "6l", 0.3783, 0.0226, 0.7146]], "relaxed_in": "r²SCAN+U+rVV10 (U = 1 eV on V)", "before_relaxation": {"source": "a calculated one from the Alexandria database", "space_group": "P312", "cell": {"a": 7.002, "c": 7.197}, "sites": [["Tl", "1a", 0, 0, 0], ["Ge", "1d", "1/3", "2/3", 0.5], ["V", "1f", "2/3", "1/3", 0.5], ["Br", "6l", 0.3813, 0.0241, 0.7071]]}}, "values": {"formation_energy_eV_per_atom": -0.832, "energy_above_hull_meV_per_atom": 74, "band_gap_eV": 0.5, "gap_is_direct": false, "least_direct_gap_eV": 0.55, "density_g_per_cm3": 4.63, "volume_Å3_per_atom": 32.15, "magnetic_order": "ferromagnetic", "kind_of_order_is_decided_in_this_method": false, "net_moment_μB_per_formula_unit": 2.0, "formation_energy_with_spin_orbit_eV_per_atom": -0.81, "band_gap_with_spin_orbit_eV": 0.46, "dimensions_of_bonding": 3, "is_polar": false, "nearest_neighbours_Å": {"V–Br": 2.56, "Ge–Br": 2.76, "Tl–Br": 3.23}, "neighbours": {"Tl": "6 Br at 3.23 Å [TlBr₆ octahedron, angles 86 to 97°]", "Ge": "6 Br at 2.76 Å [GeBr₆ octahedron, angles 79 to 95°]", "V": "6 Br at 2.56 Å [VBr₆ octahedron, angles 87 to 95°]", "Br": "1 V at 2.56 Å, 1 Ge at 2.76 Å (V–Br–Ge 97°) and 1 Tl at 3.23 Å"}, "shortest_distances_of_other_pairs_Å": {"Ge–V": 4.0}, "lowest_mixture_of_other_formulas": [{"formula": "GeBr4", "space_group": "Pa-3", "share_of_atoms": 0.278, "formation_energy_eV_per_atom": -0.67, "structure_is_from": "the Materials Project"}, {"formula": "TlGeBr3", "space_group": "P2_12_12_1", "share_of_atoms": 0.278, "formation_energy_eV_per_atom": -0.75, "structure_is_by_analogy": true}, {"formula": "TlVBr3", "space_group": "Pnma", "share_of_atoms": 0.278, "formation_energy_eV_per_atom": -1.117, "structure_is_by_analogy": true}, {"formula": "VBr2", "space_group": "P-3m1", "share_of_atoms": 0.167, "formation_energy_eV_per_atom": -1.209, "structure_is_from": "the Materials Project"}], "energy_above_that_mixture_meV_per_atom": 74}, "notes_on_the_results": {"notes": ["Through its 6 Br, Tl shares corners with 6 Ge and 6 V. Through its 6 Br, Ge shares edges with 3 V, and corners with 6 Tl. Through its 6 Br, V shares edges with 3 Ge, and corners with 6 Tl.", "The formation energy is relative to hcp Tl, diamond Ge, V's fitted energy and solid Br₂.", "The magnetic order is undecided, since the lowest states are too close to rank with confidence.", "The gap depends on the order: in r²SCAN+U+rVV10 and on the same k-points, another state, with opposed spins and no net moment, has a gap that is 0.12 eV wider.", "Occupations of the d shells' natural orbitals, out of 1 for each spin, with U = 1 eV on V: V, majority 0.99 × 2, 0.30 × 2, 0.23 and minority 0.22 × 2, 0.09, 0.06 × 2.", "The electrons with a U may settle in several states, and this is the lowest that a search found in this cell.", "The band gap is indirect, from a point near k = (0.34, 0.31, 0.17) to a point near k = (0.64, −0.32, 0.08). At their nearest, the two edges' k-points lie 0.22 Å⁻¹ apart. Both edges of the gap belong to the majority spin. The least direct gap within one spin lies at a point near k = (0.34, 0.31, 0.11). Here k is in the reciprocal axes of the conventional cell.", "Spin–orbit coupling changes the gap by at most a third, and on average narrows the direct gaps by under a third of the least one, so the bands are taken not to be inverted by it."]}, "run_times": {"relaxation_and_ground_state": ["The learned potential PET-OMat, first guess at the structure, which DFT may not use (9 atoms): 7 s on 4 vCPUs (Intel Xeon).", "Our DFT code, r²SCAN+U+rVV10 single point, 6 runs (9 atoms, spin-polarised): from 8 s (3×3×3 k-mesh, light settings) to 17 s (4×4×4 k-mesh) on 4 vCPUs (Intel Xeon), summing to 78 s.", "Our DFT code, r²SCAN+U+rVV10 single point, 6 runs (spin-polarised): from 7 s (9 atoms, 192 k-points, light settings) to 56 s (36 atoms, 48 k-points, light settings) on 16 vCPUs, summing to 1.9 min.", "Our DFT code, r²SCAN+U+rVV10 search for the lowest filling of the orbitals, 2 runs (9 atoms, 12 k-points, spin-polarised, light settings): 13 s to 2.5 min each on 4 vCPUs (Intel Xeon).", "Our DFT code, r²SCAN+U+rVV10 relaxation, 3 runs (spin-polarised): from 11 s (9 atoms, 150 k-points, 2 steps) to 27 s (18 atoms, 75 k-points, 2 steps) on 16 vCPUs (Intel Xeon), summing to 58 s.", "Our DFT code, r²SCAN+U+rVV10 single point (9 atoms, 81 k-points, light settings): 17 s on 4 vCPUs (Intel Xeon).", "Our DFT code, r²SCAN+U+rVV10 single point with band energies, 3 runs (9 atoms, 150 k-points, spin-polarised): from 15 s (bands at 34 k-points) to 25 s (bands at 63 k-points) on 16 vCPUs (Intel Xeon), summing to 63 s.", "Our DFT code, r²SCAN+U+rVV10 single point with band energies (9 atoms, 4×4×4 k-mesh, bands at 16 k-points, spin-polarised): 17 s on 4 vCPUs (Intel Xeon).", "Our DFT code, r²SCAN+U+rVV10+SOC single point with band energies, 2 runs (9 atoms, 4×4×4 k-mesh): 15 s (bands at 16 k-points) and 16 s (with a search for the band edges over many further k-points) on 16 vCPUs (Intel Xeon).", "Together these used 90 vCPU-minutes."]}}